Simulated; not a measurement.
{"formula": "YNiO3", "space_group": "R-3c", "property": "optical response and colour of a metal", "method": {"name": "r²SCAN+U (U = 2.4 eV on Ni)", "program": "dft", "known_error": "In our tests on 21 metals, its reflectance near 633 nm missed the measured one by 4 percentage points in the median, but by 19 to 28 in copper, TiN and AuAl₂, and in an earlier test by 38 in VN."}, "notes": ["The spectrum is that of independent particles, without local fields or spin–orbit coupling. The free electrons' damping isn't calculated, but taken as 0.1 eV. The transitions between bands are smeared by 0.1 eV, and their lifetimes, which would smooth peaks and dips, are left out.", "A reflectance is a flat surface's at normal incidence, and the colour is that of its mirror reflection in daylight. They and ε are means over polarisations. The film is free-standing and has that mean ε, and the sunlight is AM1.5G. The sphere is far smaller than the wavelength, and a value for a range is a mean over photon energy. The dip is the lowest clear local minimum from 390 to 750 nm, and its place is only rough.", "These are the figures of the magnetic order that is given, and can change much with that order. The plasma energy and colour can be far off if the moments are false.", "The lowest plasmon is taken as the first energy at which ε₁ rises through zero with an ε₂ under 2, or under 5 if that zero is sharp.", "The remaining notes are on the crystal's structure and ground state.", "r²SCAN+U can choose the wrong magnetic order, or give one to a crystal that really has none."], "caution": "The crystal's structure or ground state is in some doubt; see the notes after the results.", "structure": {"cell": {"a": 5.395, "c": 12.486}, "sites": [["Y", "6a", 0, 0, 0.25], ["Ni", "6b", 0, 0, 0], ["O", "18e", 0.413, 0, 0.25]], "relaxed_in": "r²SCAN+U (U = 2.4 eV on Ni)", "starting_structure": "a calculated one from the Alexandria database"}, "values": {"unscreened_plasma_energy_of_free_electrons_eV": 2.82, "least_unscreened_plasma_energy_over_polarisations_eV": 2.77, "polarisation_of_plasmon_and_onset": "none, as they are those of the mean ε", "lowest_plasmon_eV": null, "interband_onset_eV": null, "reflectance_percent": {"450 nm": 12, "550 nm": 19, "633 nm": 18, "650 nm": 18}, "permittivity_at_633_nm": {"ε1": 2.1, "ε2": 3.3}, "dip_in_reflectance": {"wavelength_nm": 450, "reflectance_percent": 12}, "interband_ε2": {"0.5 eV": 4.1, "0.75 eV": 4.5, "1 eV": 5.9, "1.25 eV": 6.5, "1.5 eV": 5.5, "2 eV": 3.3, "3 eV": 2.4, "5 eV": 1.7}, "colour_CIELAB": {"L*": 49, "a*": -1, "b*": 11, "C*": 11}, "sunlight_absorbed_by_an_opaque_piece_percent": 71, "daylight_through_a_10_nm_film_percent": 70, "width_of_hyperbolic_range_eV": 0.0, "absorption_of_a_small_sphere_in_water_um2_per_um3": {"400 to 700 nm": 17, "700 to 1350 nm": 16}, "mean_interband_ε2_from_800_to_2500_nm": 5.4}, "ground_state": {"method": "r²SCAN+U", "program": "dft", "energy_above_hull_meV_per_atom": 47, "magnetic_order": "ferromagnetic"}, "notes_on_the_results": {"notes": ["The free electrons' plasma energy is 2.82 eV (2.8 across c and 2.9 along c). The mean ε₁ first rises through zero at 0.99 eV, but with an ε₂ of 6.7 that is too damped to count as a plasmon. The mean ε has no plasmon up to 24 eV.", "Up to 8 eV, the mean ε₂ of the transitions between bands has local peaks of 6.6 at 1.2 eV, 3.2 at 3.6 eV and 6.3 at 7.2 eV. It is already over 1 at 0.3 eV, the lowest energy that is looked at, so no onset is given.", "At 633 nm, depending on the polarisation, it reflects 20% across c and 14% along c, a contrast of 6 points.", "Between 0.5 and 5 eV, a small sphere of it in water absorbs with its most prominent peak at 3.88 eV, where its cross-section for each volume is 25 μm² per μm³ and ε is 2.7 + 3.1i. The sphere's plasmon needs ε₁ near −3.5 and a small ε₂.", "From 0.94 eV to 1.80 eV, ε₁ is negative for one polarisation and positive for another. But to count as hyperbolic it has to be larger in size than ε₂ in both, and no such range is 0.05 eV wide. Within that stretch it comes nearest at 1.40 eV, where ε is 2.1 + 6.4i across c and −1.9 + 5.7i along c.", "The remaining notes are on the crystal's structure and ground state.", "The crystal lies 47 meV per atom above another structure of this formula, one from the Materials Project in space group Pnma.", "The Ni ions lie on a symmetry axis and, by a rough count from the net moment, may have their d level partly filled, and no run started from a Jahn–Teller distortion that alternates from ion to ion. So r²SCAN+U could have missed a gap that needs such a distortion, or an order of the orbitals or charges.", "The crystal comes out as a metal with its U, which suits insulators: a U favours moments, and an order of charges or orbitals that would open a gap can be missed."]}, "run_times": {"this_property": ["r²SCAN+U single point with independent-particle optics (10 atoms, 1,024 k-points, 106 bands, k·p interpolation between the k-points, spin-polarised): 52 s on 16 vCPUs (AMD EPYC)."]}}